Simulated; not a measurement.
{"formula": "Nb8C3N2", "space_group": "C2/m", "property": "Bader charges", "method": {"name": "r²SCAN, with Bader's analysis of the density", "program": "our DFT code", "known_error": "In our tests on over 100 crystals, our DFT code's and VASP's mean charges of an element differed by 0.01 e in the median, and by about 0.3 e at most, in perchlorates, where our DFT code's match a calculation with all the electrons."}, "notes": ["Sites are numbered by element in the order of the structure's list, and are given only where an element's atoms differ by 0.05 e or more.", "A Bader charge is not an oxidation state: in a salt it's usually smaller, and in an alloy it also counts how the atoms share the space.", "Our own script averages the atoms' charges, and gives any maximum of the density on a bond between two like atoms of a non-metal or metalloid to those atoms.", "Electrons between the atoms, as in an electride, count as an atom's unless the density has a maximum there."], "values": {"mean_charges_e": {"Nb": 1.14, "C": -1.87, "N": -1.75}, "charges_of_unlike_sites_e": {"Nb1": 1.17, "Nb2": 0.93, "Nb3": 1.23, "C1": -1.8, "C2": -1.9}, "mean_basin_volumes_Å3": {"Nb": 14.4, "C": 11.1, "N": 10.2}}, "structure": {"cell": {"a": 10.001, "b": 6.207, "c": 5.451, "beta": 90.46}, "sites": [["Nb", "4i", 0.1255, 0, 0.3294], ["Nb", "4i", 0.3714, 0, 0.6545], ["Nb", "8j", 0.1251, 0.2458, 0.8377], ["C", "2a", 0, 0, 0], ["C", "4h", 0, 0.2493, 0.5], ["N", "4i", 0.2656, 0, 0.9974]], "relaxed_in": "r²SCAN", "starting_structure": "a calculated one from the Alexandria database"}, "ground_state": {"method": "r²SCAN", "program": "our DFT code", "energy_above_hull_meV_per_atom": 52, "magnetic_order": "none"}, "run_times": {"this_property": ["Our DFT code, r²SCAN single point with Bader charges (13 atoms, 588 k-points): 17 s on 16 vCPUs (Intel Xeon)."]}}